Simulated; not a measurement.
{"formula": "C7H5KOS", "space_group": "C2/c", "property": "one free layer's structure and bands, and the energy to peel it off the crystal", "method": {"name": "r²SCAN+rVV10, with HSE06 for the gap that is marked so", "program": "dft", "known_error": "In our tests its exfoliation energies lay within the wide scatter of measurements for three crystals and 35% under the one measurement for a fourth, the gaps of 11 monolayers were on average a fifth narrower than tunnelling spectra give on a substrate (which itself narrows them), and the ionisation energies of three dichalcogenides were within 0.15 eV of the usual values on a substrate, so that with the narrow gaps their affinities came out 0.4 to 0.6 eV too large, while wide-gap BN's ionisation energy was 1.5 eV too small. Those tests were all without HSE06."}, "notes": ["X lies along the layer's a, and Y along its b.", "The layer's values leave out spin–orbit coupling.", "The shortest contact between the crystal's layers is H–H.", "The layer was relaxed with about 14 Å of vacuum between its images, keeping its symmetry, and wasn't tested for distortions or unstable vibrations. Its cell is converged to about 0.3% by its stress, with any steps made between relaxations in fixed cells.", "The space group and the ground state are the bulk crystal's, as are the sizes of the errors in the later notes, though their warnings about the method hold for the layer too.", "The remaining notes are on the crystal's structure and ground state.", "The gap in r²SCAN+rVV10 is typically 20 to 30% too narrow, by our tests."], "caution": "Some of these results are doubtful; see the notes after them.", "structure": {"free_layer": {"layer_group_in_its_standard_setting": "p2/b11", "cell": {"a": 4.024, "b": 11.747, "gamma": 90.0}, "columns": ["element", "x", "y", "height_Å"], "atoms": [["K", 0.3587, 0.3796, -1.262], ["K", 0.6413, 0.8796, -1.262], ["K", 0.3587, 0.1204, 1.262], ["K", 0.6413, 0.6204, 1.262], ["H", 0.4123, 0.2846, -7.25], ["H", 0.5877, 0.7846, -7.25], ["H", 0.4194, 0.5859, -6.769], ["H", 0.5806, 0.0859, -6.769], ["H", 0.0814, 0.3925, -5.577], ["H", 0.9186, 0.8925, -5.577], ["H", 0.4198, 0.996, -4.619], ["H", 0.5802, 0.4961, -4.619], ["H", 0.0805, 0.8018, -3.459], ["H", 0.9195, 0.3018, -3.459], ["H", 0.0805, 0.6982, 3.459], ["H", 0.9195, 0.1982, 3.459], ["H", 0.4198, 0.5039, 4.619], ["H", 0.5802, 0.0039, 4.619], ["H", 0.0814, 0.1075, 5.577], ["H", 0.9186, 0.6075, 5.577], ["H", 0.4194, 0.9141, 6.769], ["H", 0.5806, 0.4141, 6.769], ["H", 0.4123, 0.2154, 7.25], ["H", 0.5877, 0.7154, 7.25], ["C", 0.3408, 0.2449, -6.315], ["C", 0.6592, 0.7449, -6.315], ["C", 0.4339, 0.133, -6.048], ["C", 0.5661, 0.6331, -6.048], ["C", 0.1582, 0.3057, -5.374], ["C", 0.8418, 0.8057, -5.374], ["C", 0.3459, 0.0826, -4.845], ["C", 0.6541, 0.5826, -4.845], ["C", 0.0686, 0.255, -4.173], ["C", 0.9314, 0.755, -4.173], ["C", 0.1622, 0.1432, -3.893], ["C", 0.8378, 0.6432, -3.893], ["C", 0.0716, 0.0836, -2.622], ["C", 0.9284, 0.5836, -2.622], ["C", 0.0716, 0.4164, 2.622], ["C", 0.9284, 0.9164, 2.622], ["C", 0.1622, 0.3568, 3.893], ["C", 0.8378, 0.8568, 3.893], ["C", 0.0686, 0.245, 4.173], ["C", 0.9314, 0.745, 4.173], ["C", 0.3459, 0.4174, 4.845], ["C", 0.6541, 0.9174, 4.845], ["C", 0.1582, 0.1943, 5.374], ["C", 0.8418, 0.6943, 5.374], ["C", 0.4339, 0.367, 6.048], ["C", 0.5661, 0.8669, 6.048], ["C", 0.3408, 0.2551, 6.315], ["C", 0.6592, 0.7551, 6.315], ["O", 0.1484, 0.9814, -2.51], ["O", 0.8516, 0.4814, -2.51], ["O", 0.1484, 0.5186, 2.51], ["O", 0.8516, 0.0186, 2.51], ["S", 0.1312, 0.6569, -1.359], ["S", 0.8688, 0.1569, -1.359], ["S", 0.1312, 0.8431, 1.359], ["S", 0.8688, 0.3431, 1.359]], "relaxed_in": "r²SCAN+rVV10"}, "bulk_crystal": {"cell": {"a": 30.821, "b": 4.013, "c": 11.699, "beta": 98.32}, "sites": [["K", "8f", 0.0409, 0.1399, 0.1361], ["H", "8f", 0.1144, 0.4316, 0.7409], ["H", "8f", 0.1514, 0.0906, 0.5675], ["H", "8f", 0.1844, 0.4027, 0.1803], ["H", "8f", 0.2228, 0.0669, 1.0094], ["H", "8f", 0.2395, 0.087, 0.3149], ["C", "8f", 0.0861, 0.4291, 0.4501], ["C", "8f", 0.1281, 0.3371, 0.4079], ["C", "8f", 0.1377, 0.4236, 0.2989], ["C", "8f", 0.1592, 0.1586, 0.4831], ["C", "8f", 0.1775, 0.3322, 0.2654], ["C", "8f", 0.199, 0.0702, 0.45], ["C", "8f", 0.2083, 0.1563, 0.3409], ["O", "8f", 0.0819, 0.3536, 0.551], ["S", "8f", 0.0451, 0.3681, 0.8594]], "relaxed_in": "r²SCAN+rVV10", "starting_structure": "a measured one from the Crystallography Open Database"}}, "values": {"exfoliation_energy_meV_per_Å2": 10.8, "exfoliation_energy_meV_per_atom": 8, "layer_band_gap_eV": 2.66, "layer_gap_is_direct": null, "layer_least_direct_gap_eV": 2.67, "layer_least_direct_gap_at": "Γ", "layer_band_gap_hse06_eV": 3.53, "layer_ionisation_energy_eV": 4.82, "layer_electron_affinity_eV": 2.16, "layer_magnetic_order": "none", "layer_thickness_between_outermost_nuclei_Å": 14.5, "layer_strain_when_freed_percent": {"least": 0.3, "greatest": 0.4}, "layer_spacing_in_the_crystal_Å": 15.25, "shortest_contact_between_layers_Å": 2.26}, "ground_state": {"method": "r²SCAN+rVV10", "program": "dft", "energy_above_hull_meV_per_atom": 159, "magnetic_order": "none"}, "notes_on_the_results": {"notes": ["The layer's gap comes out indirect, with its valence top at X and its conduction bottom at Γ, but by under 0.1 eV, too little for the method to settle.", "In HSE06, by the DFT code, at the same positions and without spin–orbit coupling, the layer's gap is 3.53 eV, direct or nearly so. The crystal's gap in HSE06 is 3.49 eV."]}, "run_times": {"this_property": ["r²SCAN+rVV10 single point, 11 runs (60 atoms): from 8 s (24 k-points) to 18 s (12 k-points, cell with vacuum) on 16 vCPUs (AMD EPYC), summing to 2.5 min.", "r²SCAN+rVV10 relaxation in a fixed cell, 7 runs (60 atoms): from 25 s (24 k-points, 9 steps) to 47 s (12 k-points, cell with vacuum, 10 steps) on 16 vCPUs (AMD EPYC), summing to 4.4 min.", "r²SCAN+rVV10 single point with band energies, 2 runs (60 atoms, 12 k-points, cell with vacuum): 38 s (bands at 40 k-points) and 41 s (bands at 29 k-points) on 16 vCPUs (AMD EPYC).", "HSE06 single point with band energies, 2 runs (60 atoms): 35 s (20 k-points, bands at 1 k-point) and 53 s (6 k-points, bands at 4 k-points, cell with vacuum) on 32 vCPUs (AMD EPYC).", "Together these used 3.0 vCPU-hours."]}}